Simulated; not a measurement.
{"formula": "CuMg2AlSe4", "space_group": "I-42m", "property": "point defect", "of": {"defect": "Cu vacancy"}, "method": {"name": "HSE06 supercell at one k-point, with the atoms held where r²SCAN left them after a search in PBEsol, and corrected for its size", "program": "VASP 6.6.1, with our DFT code for the band gap and the permittivities, and pydefect 0.10.1 for the correction", "known_error": "This sort of defect wasn't checked systematically, but donors' levels deeper than 0.1 eV were 0.3 eV from measured ones on average, and anion vacancies' 0.5 eV; it binds localised holes less deeply than our study in r²SCAN, by up to 2 eV in the widest gaps."}, "notes": ["Charges from +1 to −1 were calculated, in a supercell of 48 atoms whose images lie 10.8 Å apart. There, at one mean-value k-point, away from Γ, VASP relaxed six defect structures with PBEsol, and then, with r²SCAN, the best at each charge that the defect held. A relaxation stops, often at its first step in the second functional, once it is predicted to gain under 4 meV more in the first or 8 meV in the second, and that gain is counted. One that runs out of steps may have up to 50 meV left. The size correction (after Kumagai and Oba) uses a static permittivity of 7.5 to 7.7 by axis.", "The remaining notes are on the crystal's structure and ground state.", "r²SCAN puts Cu's and Ag's filled d levels too high, so such a compound's gap is typically 0.6 to 1.1 eV too narrow, and can close."], "caution": "Some of these results are doubtful; see the notes after them.", "structure": {"cell": {"a": 5.767, "c": 11.493}, "sites": [["Cu", "2a", 0, 0, 0], ["Mg", "4d", 0, 0.5, 0.25], ["Al", "2b", 0, 0, 0.5], ["Se", "8i", 0.2457, 0.2457, 0.3844]], "relaxed_in": "r²SCAN", "starting_structure": "a calculated one from the Alexandria database"}, "values": {"host_band_gap_eV": 2.72, "stable_charges": [0, -1], "further_charges_may_be_stable": true, "transition_levels": [{"charges": "0/-1", "above_valence_band_eV": null, "below_conduction_band_eV": null}]}, "ground_state": {"method": "r²SCAN", "program": "our DFT code", "energy_above_hull_meV_per_atom": 18, "magnetic_order": "none"}, "notes_on_the_results": {"notes": ["VASP then ran HSE06 on two of the defect's structures and on the perfect cell, with the atoms held. Those are the states that were stable in r²SCAN or might become so, and the hybrid hasn't tested any other charge. The valence-band top is the perfect cell's highest level, moved by r²SCAN's step from its k-point to the true top, and the gap of 2.7 eV is HSE06's by our DFT code.", "As the Fermi level rises through the gap, the defect's charge goes from 0 to −1. (0/−1) isn't settled: at a charge of 0, the study in r²SCAN, with self-interaction taken out, traps its hole, and the hybrid binds it less than that study does, and by under 0.6 eV if at all, on a structure from that study. It isn't known whether the defect can turn positive.", "Counting from the valence-band top, the study from r²SCAN's energies, in the same gap, has (0/−1) at 0.48 eV. That study's energy at a charge of 0 isn't plain r²SCAN's, whose self-interaction tends to spread a carrier. The trapped hole's energy is taken from its orbital, as calculated in the same structure without that carrier.", "At a charge of −1, its 4 nearest Se (at first 2.46 Å away) move by under 0.05 Å on average.", "In HSE06 some of the charge is in a band at a charge of 0, so that state is left out.", "With self-interaction taken out, the study in r²SCAN traps a hole 0.48 eV from the valence-band top, at a charge of 0. Methods can differ by half an eV or more on such a carrier, even on one structure.", "These further numbers aren't settled. A state at a charge of 0 isn't counted, since some of the charge is in a band. If it is counted, then by HSE06's own states, at 0 and −1, (0/−1) lies 0.29 eV above the valence-band top. The energy of so spread a hole depends on the cell. At its one k-point, the perfect crystal's highest filled level lies 0.09 eV below the valence-band top, and the hole gains up to 0.11 eV by exchange with itself.", "No starting structure put a second hole into the first one's distortion, so a state with two may lie lower than any here, which would deepen its level or add one.", "HSE06 often makes so wide a gap too narrow, by a few tenths of an eV or, in the widest, by over 2 eV, so levels may lie further from one edge or both than is given, and one just inside the true gap may be missed."]}, "run_times": {"this_property": ["Our DFT code, r²SCAN single point (8 atoms, 75 k-points): 10 s on 4 vCPUs (AMD EPYC).", "Our DFT code, HSE06 single point with band energies (8 atoms, 75 k-points, bands at 2 k-points): 40 s on 16 vCPUs (AMD EPYC).", "Our DFT code, r²SCAN single point with band energies (8 atoms, 5×5×5 k-mesh, bands at 4 k-points): 11 s on 4 vCPUs (AMD EPYC).", "Our DFT code, r²SCAN DFPT Γ-point phonons, permittivity and Born charges with their ground state (8 atoms, 75 k-points, further k-points of its own for the field's response): 34 s on 16 vCPUs (AMD EPYC).", "pydefect, finite-size charge corrections, 10 runs: 2 to 3 s each on 4 vCPUs, summing to 26 s.", "Its runs, timed or not, include those on the perfect crystal, and the semilocal search for the defect's structures."]}}